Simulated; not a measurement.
{"material": "amorphous SiO₂/largely crystalline HfO₂ with an oxide layer of 75% Y and 25% Mo", "family": "dipole layers between amorphous silica and largely crystalline hafnia", "design": {"dopant": "Y", "codopant": "Mo", "share": 25}, "added_cations_1e14_per_cm2": {"Mo": 1.81, "Y": 5.44}, "method": "Learned potentials made this structure. NEP89 quenched the two films, and PET-MAD relaxed them, and then, with every mass set to 25 u, melted the middle of the stack at 5000 K, held it at 3200 K for 4.5 ps, cooled it to 1400 K in 9 ps and then to 100 K, and relaxed it. r²SCAN at 500 eV (PAW, Γ point, dipole correction) then relaxed it for up to 12 steps, towards 0.12 eV/Å. Atoms tagged 0 stayed where the potentials put them, and those tagged 2 moved as one body. The undoped stacks' and crystalline oxides' values were calculated beforehand in the DFT code, with the same PAW files. A threshold shift is the vacuum step of a blank, which is the same stack with a layer of HfO₂, less this stack's.", "check_against_measurements": "This method missed its check: for six elements, differences between mean shifts were 0.32 V off, where 0.25 was allowed and predicting no change gives 0.44. That supports a large change's direction, and not its size. The other quantities are unchecked. No measured shift was compared for Mo. Measured with Y alone, in other stacks: −0.14 V for 0.1 nm of its oxide, and −0.22 V for 0.7 nm (Zheng et al., IEEE Transactions on Electron Devices, 2022).", "limits": "There is no silicon channel, gate metal or fixed charge, and the layer was put at the interface by hand. The potentials have no explicit long-range electrostatics. PET-MAD's energies favour large dipoles more than r²SCAN's do, so it probably exaggerates differences between layers. The slab's free faces can set its gap. The melt's height is fixed by an assumed volume for each oxide, which the added thickness mostly repeats.", "note": "This is one small glass. Its step scatters from glass to glass by 0.6 to 1.2 V, depending on the layer, so only the mean of many is a prediction. A state's shares are as the DFT code divides it among the atoms, and another division would give other shares.", "zero_of_the_shifts": "The blank only adds HfO₂ to HfO₂, which should shift nothing, yet its vacuum step lies 0.26 ± 0.05 V from that of the stack with no layer, for an unknown cause. So the zero of these shifts is unsure by about that much, and those from the blank were mostly more negative than the measured ones.", "threshold_shift_of_all_cells_V": {"mean": -0.419, "standard_error": 0.08, "cells": 128, "mean_from_the_stack_with_no_layer": -0.154}, "r2SCAN": {"vacuum_step_hafnia_less_silica_eV": -1.273, "slab_gap_eV": 3.147, "highest_filled_state_shares": {"O": 0.95, "Si": 0.01, "Hf": 0.02, "Mo": 0.0, "Y": 0.02}, "lowest_empty_state_shares": {"O": 0.41, "Si": 0.0, "Hf": 0.01, "Mo": 0.54, "Y": 0.04}, "threshold_shift_V": -0.319, "largest_force_left_eV_per_angstrom": 0.635, "dopants": {"Mo": {"effective_coordination_number": 3.93, "oxygen_bond_angstrom": 1.766, "share_of_its_oxygens_on_Si": 0.0, "share_of_its_oxygens_on_Hf": 0.12}, "Y": {"effective_coordination_number": 5.18, "oxygen_bond_angstrom": 2.261, "share_of_its_oxygens_on_Si": 0.15, "share_of_its_oxygens_on_Hf": 0.62}}, "Si_O_Si_bridges": 46, "oxygens_on_one_Si": 4, "O_O_bonds": 0}, "structure_from_the_learned_potentials": {"cell_angstrom": [10.5, 10.5, 30.0], "elements": "O O O Si O O Si O O Si Si Si O O Si Si O Si O Si O Si Si Si O O Si O Si O O O Si Si O O Si O O Si O O Si O O O O O O O O O O Si O Si Si O O Si O O O O O O O O Si O O O O O O O Hf Hf Hf Hf Hf Hf O Hf O Hf O O O O Hf O Hf O O O Hf O O Hf O O O O O O Hf Hf O O O O Hf Hf O O O O O O O O O O Hf O O O O O Hf Hf Hf Hf O Hf O Hf O O O O O Hf Mo O O O Y O O O O O O Y Y O O Y Y Y O O O Mo O", "tags": "10010000100000111011110111110010001010000100001011110011000110000111010121122221211111121222112222112211111121212121211121222121221122221212122111111111111111111111111", "positions_angstrom": [[0.178, 3.102, 15.918], [1.394, 6.51, 7.667], [8.62, 4.161, 5.41], [0.713, 6.272, 11.188], [8.257, 10.079, 8.949], [5.277, 7.773, 5.881], [3.845, 8.242, 6.449], [9.301, 0.424, 6.848], [5.08, 8.269, 10.509], [4.896, 7.31, 9.16], [1.675, 0.043, 9.035], [8.517, 4.153, 8.538], [9.757, 8.275, 7.581], [2.667, 0.768, 7.998], [8.486, 10.007, 10.529], [7.147, 2.228, 11.222], [5.909, 2.297, 12.242], [6.628, 7.547, 6.735], [4.489, 5.872, 9.802], [0.814, 0.176, 11.721], [4.156, 2.038, 10.249], [7.93, 7.673, 12.321], [4.367, 3.67, 6.452], [4.94, 8.081, 12.155], [10.012, 10.088, 10.948], [10.304, 4.947, 11.483], [8.707, 4.803, 11.381], [0.699, 7.127, 12.561], [2.022, 5.938, 6.284], [6.277, 7.185, 8.302], [7.984, 8.518, 10.971], [3.202, 4.806, 6.318], [3.911, 0.792, 6.988], [8.727, 9.536, 7.499], [6.575, 2.605, 9.733], [3.847, 7.892, 8.053], [0.205, 8.307, 13.58], [3.892, 2.138, 6.03], [4.679, 3.568, 8.042], [0.535, 7.675, 8.388], [0.061, 2.708, 6.578], [8.227, 3.315, 11.787], [7.195, 4.681, 6.08], [7.486, 8.92, 6.667], [1.434, 8.998, 8.631], [0.747, 5.16, 5.568], [9.005, 8.191, 13.435], [3.81, 9.864, 6.207], [0.156, 7.084, 9.883], [7.693, 0.713, 11.242], [6.43, 7.87, 12.949], [0.754, 1.681, 12.211], [7.202, 4.192, 7.618], [10.064, 4.243, 6.229], [8.056, 6.044, 12.225], [3.732, 5.542, 11.216], [5.148, 2.332, 8.97], [7.341, 6.294, 6.019], [0.371, 0.977, 8.834], [4.347, 2.474, 11.824], [2.023, 0.017, 10.615], [2.702, 7.331, 5.695], [9.688, 4.899, 7.681], [8.979, 2.593, 8.654], [5.714, 4.137, 5.602], [2.174, 5.71, 10.886], [4.02, 4.076, 11.799], [8.244, 5.002, 9.856], [9.943, 1.676, 7.703], [4.184, 6.646, 12.318], [5.21, 1.019, 7.983], [4.256, 9.267, 12.965], [9.913, 0.928, 24.59], [8.166, 2.063, 18.741], [5.525, 0.43, 15.807], [1.164, 3.322, 22.574], [2.916, 4.739, 23.056], [1.164, 2.076, 24.162], [8.169, 7.321, 24.165], [1.026, 5.724, 20.113], [6.416, 4.74, 23.055], [8.204, 3.398, 20.368], [9.716, 1.031, 14.34], [8.433, 8.262, 20.522], [4.604, 5.904, 19.811], [5.684, 9.253, 17.091], [10.215, 7.373, 20.382], [8.175, 8.57, 22.583], [2.661, 4.52, 20.932], [1.165, 5.849, 22.775], [9.916, 9.985, 23.068], [1.167, 8.571, 22.582], [1.339, 2.552, 20.491], [2.456, 7.353, 20.198], [9.92, 8.617, 24.545], [2.915, 8.619, 24.538], [8.165, 2.074, 24.16], [2.913, 3.372, 24.531], [6.091, 6.914, 17.234], [6.405, 5.753, 18.798], [9.914, 3.37, 24.536], [4.664, 0.601, 22.772], [9.768, 2.08, 20.724], [9.846, 9.847, 20.959], [6.712, 7.293, 20.127], [3.155, 9.799, 20.911], [4.558, 7.805, 20.508], [4.656, 3.791, 20.38], [4.667, 5.853, 22.767], [5.482, 5.441, 14.76], [6.413, 3.37, 24.526], [1.057, 0.717, 19.588], [2.913, 9.987, 23.065], [3.989, 10.431, 14.614], [2.92, 6.176, 24.584], [6.541, 4.611, 20.949], [8.167, 0.597, 22.776], [9.9, 4.711, 20.99], [8.957, 6.393, 16.358], [0.898, 6.214, 18.156], [2.915, 0.931, 24.587], [6.075, 2.156, 20.536], [1.163, 0.599, 22.777], [4.662, 3.327, 22.572], [6.414, 9.988, 23.064], [6.211, 9.718, 20.976], [6.417, 6.177, 24.583], [3.412, 2.106, 20.208], [8.171, 3.322, 22.574], [8.168, 5.85, 22.772], [9.52, 0.642, 19.268], [4.915, 0.599, 20.27], [4.663, 2.077, 24.156], [4.668, 7.323, 24.162], [9.916, 6.175, 24.588], [9.916, 4.736, 23.06], [7.469, 8.872, 16.18], [1.167, 7.322, 24.167], [0.87, 3.797, 19.071], [6.418, 8.619, 24.536], [5.552, 0.375, 18.395], [4.666, 8.575, 22.58], [6.412, 0.93, 24.585], [1.255, 9.1, 20.258], [4.029, 4.679, 15.434], [5.513, 3.895, 18.505], [4.032, 8.819, 16.003], [2.364, 0.743, 15.179], [2.683, 7.66, 17.538], [7.91, 2.527, 15.932], [9.791, 0.463, 17.114], [3.584, 1.685, 13.003], [0.48, 8.208, 15.154], [1.024, 8.897, 18.294], [0.92, 9.646, 12.992], [9.996, 4.801, 17.395], [6.167, 2.146, 17.287], [8.244, 4.813, 18.803], [8.544, 9.325, 18.848], [9.664, 8.497, 16.897], [1.685, 2.334, 13.972], [7.155, 6.899, 15.323], [3.35, 5.701, 16.705], [4.423, 8.558, 18.704], [2.699, 4.355, 14.314], [9.49, 1.74, 15.856], [4.517, 3.114, 16.068]]}, "structure_after_r2SCAN": {"cell_angstrom": [10.5, 10.5, 30.0], "elements": "O O O Si O O Si O O Si Si Si O O Si Si O Si O Si O Si Si Si O O Si O Si O O O Si Si O O Si O O Si O O Si O O O O O O O O O O Si O Si Si O O Si O O O O O O O O Si O O O O O O O Hf Hf Hf Hf Hf Hf O Hf O Hf O O O O Hf O Hf O O O Hf O O Hf O O O O O O Hf Hf O O O O Hf Hf O O O O O O O O O O Hf O O O O O Hf Hf Hf Hf O Hf O Hf O O O O O Hf Mo O O O Y O O O O O O Y Y O O Y Y Y O O O Mo O", "tags": "10010000100000111011110111110010001010000100001011110011000110000111010121122221211111121222112222112211111121212121211121222121221122221212122111111111111111111111111", "positions_angstrom": [[-0.583, 3.174, 15.302], [1.394, 6.51, 7.667], [8.62, 4.161, 5.41], [0.656, 6.235, 11.183], [8.257, 10.079, 8.949], [5.277, 7.773, 5.881], [3.845, 8.242, 6.449], [9.301, 0.424, 6.848], [5.061, 8.341, 10.416], [4.896, 7.31, 9.16], [1.675, 0.043, 9.035], [8.517, 4.153, 8.538], [9.757, 8.275, 7.581], [2.667, 0.768, 7.998], [8.447, 9.995, 10.521], [7.068, 2.205, 11.266], [5.783, 2.181, 12.238], [6.628, 7.547, 6.735], [4.458, 5.901, 9.819], [0.73, 0.164, 11.699], [4.091, 2.112, 10.21], [7.857, 7.724, 12.273], [4.367, 3.67, 6.452], [4.845, 8.195, 12.023], [9.978, 9.976, 10.938], [10.217, 4.928, 11.485], [8.612, 4.822, 11.389], [0.602, 7.102, 12.545], [2.022, 5.938, 6.284], [6.277, 7.185, 8.302], [7.886, 8.513, 10.893], [3.202, 4.806, 6.318], [3.911, 0.792, 6.988], [8.727, 9.536, 7.499], [6.549, 2.6, 9.761], [3.847, 7.892, 8.053], [0.111, 8.323, 13.496], [3.892, 2.138, 6.03], [4.679, 3.568, 8.042], [0.535, 7.675, 8.388], [0.061, 2.708, 6.578], [8.066, 3.371, 11.846], [7.195, 4.681, 6.08], [7.486, 8.92, 6.667], [1.434, 8.998, 8.631], [0.747, 5.16, 5.568], [8.944, 8.357, 13.302], [3.81, 9.864, 6.207], [0.144, 7.057, 9.868], [7.684, 0.723, 11.219], [6.319, 7.937, 12.829], [0.484, 1.639, 12.202], [7.202, 4.192, 7.618], [10.064, 4.243, 6.229], [7.984, 6.1, 12.2], [3.691, 5.585, 11.226], [5.148, 2.332, 8.97], [7.341, 6.294, 6.019], [0.371, 0.977, 8.834], [4.257, 2.532, 11.786], [1.975, 0.06, 10.626], [2.702, 7.331, 5.695], [9.688, 4.899, 7.681], [8.979, 2.593, 8.654], [5.714, 4.137, 5.602], [2.121, 5.656, 10.912], [4.098, 4.158, 11.822], [8.201, 4.998, 9.85], [9.943, 1.676, 7.703], [4.101, 6.759, 12.28], [5.21, 1.019, 7.983], [4.138, 9.415, 12.706], [8.898, 1.217, 24.051], [7.168, 2.3, 18.25], [4.906, 0.647, 15.411], [0.149, 3.611, 22.035], [1.901, 5.028, 22.516], [0.149, 2.365, 23.623], [7.154, 7.61, 23.626], [0.0, 6.027, 19.532], [5.401, 5.029, 22.516], [7.242, 3.658, 19.844], [8.613, 1.064, 13.822], [7.409, 8.547, 20.002], [3.594, 6.15, 19.33], [4.972, 9.45, 16.748], [9.18, 7.645, 19.853], [7.16, 8.859, 22.043], [1.616, 4.777, 20.378], [0.15, 6.138, 22.236], [8.901, 10.274, 22.529], [0.152, 8.86, 22.043], [0.326, 2.853, 19.954], [1.427, 7.608, 19.728], [8.904, 8.906, 24.005], [1.9, 8.908, 23.999], [7.15, 2.363, 23.621], [1.898, 3.66, 23.991], [5.263, 7.256, 16.931], [5.451, 5.982, 18.416], [8.899, 3.659, 23.996], [3.649, 0.89, 22.232], [8.78, 2.341, 20.2], [8.825, 10.125, 20.416], [5.697, 7.558, 19.719], [2.14, 10.08, 20.388], [3.51, 8.039, 19.996], [3.616, 4.035, 19.822], [3.652, 6.142, 22.228], [4.889, 5.213, 14.847], [5.398, 3.659, 23.987], [0.058, 0.997, 19.071], [1.898, 10.276, 22.525], [3.433, 10.586, 14.238], [1.905, 6.465, 24.044], [5.554, 4.87, 20.393], [7.152, 0.886, 22.237], [8.913, 4.965, 20.443], [8.14, 6.566, 15.763], [-0.195, 6.508, 17.593], [1.9, 1.22, 24.047], [5.016, 2.442, 19.978], [0.148, 0.888, 22.238], [3.647, 3.616, 22.032], [5.4, 10.277, 22.524], [5.242, 10.04, 20.453], [5.402, 6.466, 24.043], [2.383, 2.37, 19.658], [7.156, 3.61, 22.035], [7.152, 6.139, 22.232], [8.542, 0.892, 18.73], [3.894, 0.848, 19.723], [3.648, 2.366, 23.617], [3.653, 7.612, 23.622], [8.901, 6.464, 24.048], [8.902, 5.026, 22.52], [6.704, 9.012, 15.721], [0.152, 7.611, 23.627], [-0.144, 4.05, 18.482], [5.403, 8.908, 23.996], [4.657, 0.649, 17.914], [3.651, 8.864, 22.04], [5.398, 1.219, 24.045], [0.262, 9.379, 19.762], [3.204, 4.839, 15.312], [4.504, 4.196, 17.935], [3.437, 8.958, 15.543], [1.802, 0.847, 14.921], [1.718, 8.04, 16.864], [7.137, 2.882, 15.53], [8.866, 0.686, 16.596], [3.303, 1.846, 12.883], [0.266, 8.219, 15.096], [0.058, 9.177, 17.82], [0.95, 9.607, 12.945], [9.06, 4.924, 16.82], [5.288, 2.407, 16.823], [7.284, 5.046, 18.252], [7.512, 9.574, 18.295], [8.817, 8.606, 16.453], [1.326, 2.566, 13.89], [6.244, 7.013, 15.009], [2.492, 5.982, 16.452], [3.46, 8.86, 18.236], [2.104, 4.745, 13.954], [8.604, 1.905, 15.279], [3.198, 3.147, 15.829]]}, "run_times": ["melt and quench of 2 cells with the learned potential PET-MAD, 64 runs (167 atoms): 3,238 to 5,527 s each on 4 vCPUs (AMD EPYC, Intel Xeon).", "r²SCAN relaxation, 128 runs (167 atoms): 131 to 953 s each on 16 vCPUs (AMD EPYC, Intel Xeon).", "HSE06 single point, 4 runs (167 atoms): 482 to 805 s each on 16 vCPUs (AMD EPYC, Intel Xeon)."]}